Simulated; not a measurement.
{"material": "amorphous Hf₂Y₂O₇ on InGaAs₂", "family": "amorphous insulators on silicon, germanium and other cubic channels", "design": {"channel": "InGaAs2", "host": "Hf", "guest": "Y", "share": 0.5, "nitrogen": 0}, "what": "one cell of amorphous Hf₂Y₂O₇", "formula": "Hf18Y18O63", "method": "Quenched from the melt with the learned potential PET-MAD, which also gave the vibrations, and relaxed with its cell in r²SCAN (our DFT code). The gap with vibrations is from one snapshot, so its difference from the gap at rest is noisy. A gap is at Γ. It passes over one filled level for every 20 anions, and up to as many empty ones that are spread over fewer than ten atoms. The optical permittivity is from r²SCAN in VASP.", "check_against_measurements": {"summary": "This method failed its check, against internal photoemission from one group on 12 channels and photoemission from seven groups on silicon. Between channels, a change in the insulator's conduction edge over the channel's valence edge was 0.68 eV off (root mean square), where 0.5 was allowed and predicting no change gives 0.70. A change of insulator was 0.69 eV off for electrons, against 0.64, and 0.87 for holes, against 0.92. Without silica, both were about twice as far off as predicting no change. Against internal photoemission, the conduction edges of insulators other than silica lay 0.5 eV too low on silicon, on average, and 0.5 eV too high on germanium. Barriers for holes were 0.7 eV too high on average, and Al₂O₃'s and HfO₂'s on silicon 0.9 to 2.3 eV too high. Nine of the alloy channels weren't compared, SiGe among them. The channel's gap, which the barrier for electrons subtracts, is unchecked, as are the density, the permittivity and the bonds.", "properties": {}}, "caveats": ["By our own rule, a cell is partly crystallised if its cations' strongest Bragg peak is over half a perfect crystal's. Glassy ones have 0.15 to 0.4 of it, and some lie between.", "The hybrid's gaps of these glasses can miss those of real films by about 2 eV either way. Silica's is 9.9 eV against a measured 8.9 (Afanas'ev and Stesmans, 2000)."], "quench_ps": 13.8, "partly_crystallised": false, "density_g_cm3": 6.822, "optical_permittivity_zz": 3.797, "gap_ev": {"r2scan": 4.608, "hse06": 5.61, "dielectric_dependent_pbe0": 6.473, "dielectric_dependent_pbe0_with_vibrations": 6.36}, "cations": {"Hf": {"anions_around": 5.833, "median_bond_angstrom": 2.081}, "Y": {"anions_around": 6.667, "median_bond_angstrom": 2.303}}, "largest_force_left_ev_angstrom": 0.04, "structure_from_learned_potential": {"lattice_angstrom": [[11.274, 0.0, 0.0], [0.0, 11.274, 0.0], [0.0, 0.0, 11.274]], "sites_fractional": [["O", 0.9466, 0.5519, 0.0921], ["Y", 0.7272, 0.15, 0.9701], ["O", 0.1866, 0.6866, 0.2566], ["O", 0.3846, 0.1893, 0.2489], ["Y", 0.3738, 0.1456, 0.638], ["Y", 0.9136, 0.2599, 0.3664], ["O", 0.6784, 0.5169, 0.0928], ["Y", 0.6685, 0.4181, 0.4842], ["O", 0.6315, 0.991, 0.9294], ["O", 0.9231, 0.7509, 0.6612], ["Hf", 0.7481, 0.3659, 0.1448], ["O", 0.284, 0.8231, 0.5442], ["O", 0.4186, 0.4544, 0.0878], ["O", 0.4531, 0.8026, 0.9239], ["O", 0.9036, 0.2794, 0.1808], ["Hf", 0.0163, 0.9975, 0.47], ["Hf", 0.5485, 0.8156, 0.2398], ["Hf", 0.7217, 0.169, 0.6393], ["O", 0.6617, 0.9967, 0.6645], ["Hf", 0.2301, 0.2114, 0.8879], ["O", 0.1378, 0.6857, 0.766], ["O", 0.2382, 0.4438, 0.6372], ["Y", 0.7929, 0.8671, 0.9818], ["Hf", 0.1204, 0.3175, 0.5858], ["O", 0.809, 0.1913, 0.7973], ["O", 0.6573, 0.762, 0.0927], ["O", 0.7368, 0.5897, 0.5386], ["O", 0.8777, 0.0719, 0.5997], ["O", 0.8355, 0.3392, 0.9761], ["Y", 0.2195, 0.5195, 0.8382], ["Y", 0.534, 0.6184, 0.0156], ["O", 0.0727, 0.8328, 0.4352], ["Hf", 0.1071, 0.5499, 0.3693], ["O", 0.5296, 0.5285, 0.8406], ["O", 0.7181, 0.7588, 0.3256], ["O", 0.8484, 0.8925, 0.4706], ["O", 0.1839, 0.1787, 0.7129], ["O", 0.7145, 0.3658, 0.688], ["O", 0.0251, 0.4836, 0.8463], ["Y", 0.0264, 0.0576, 0.1224], ["Y", 0.6422, 0.6201, 0.7016], ["Hf", 0.2286, 0.1809, 0.3318], ["Hf", 0.3761, 0.4295, 0.5017], ["O", 0.8383, 0.0311, 0.0786], ["O", 0.3424, 0.1165, 0.9833], ["O", 0.7332, 0.2252, 0.4654], ["Y", 0.4494, 0.2679, 0.0757], ["O", 0.7694, 0.4253, 0.3112], ["Hf", 0.8041, 0.9202, 0.2903], ["Y", 0.3308, 0.923, 0.0249], ["O", 0.7133, 0.7959, 0.7957], ["O", 0.64, 0.9814, 0.274], ["O", 0.8837, 0.9612, 0.8223], ["O", 0.629, 0.2349, 0.1599], ["O", 0.505, 0.3451, 0.4092], ["O", 0.1838, 0.0165, 0.3565], ["O", 0.4471, 0.0505, 0.4799], ["Y", 0.9967, 0.1039, 0.7585], ["Hf", 0.5345, 0.3598, 0.7768], ["O", 0.8079, 0.5542, 0.7979], ["O", 0.2847, 0.2684, 0.4908], ["O", 0.5821, 0.2804, 0.9261], ["Hf", 0.1252, 0.7774, 0.6078], ["O", 0.4042, 0.9144, 0.1939], ["O", 0.1566, 0.4541, 0.2162], ["O", 0.2036, 0.3634, 0.9621], ["O", 0.9533, 0.6154, 0.3177], ["Hf", 0.448, 0.8818, 0.5511], ["Y", 0.0622, 0.7173, 0.1026], ["O", 0.0685, 0.9484, 0.6407], ["O", 0.2256, 0.6144, 0.0215], ["O", 0.548, 0.2176, 0.6559], ["O", 0.0703, 0.1757, 0.4733], ["O", 0.442, 0.6757, 0.182], ["Y", 0.8789, 0.6947, 0.4721], ["O", 0.0749, 0.6247, 0.5287], ["Hf", 0.5511, 0.8926, 0.8067], ["O", 0.5098, 0.479, 0.609], ["Y", 0.2649, 0.8435, 0.3321], ["O", 0.9271, 0.055, 0.3161], ["O", 0.3038, 0.5289, 0.3802], ["O", 0.0733, 0.1403, 0.9406], ["O", 0.1516, 0.9027, 0.0966], ["O", 0.8946, 0.82, 0.1712], ["Y", 0.7987, 0.6351, 0.1909], ["Hf", 0.8598, 0.3812, 0.8053], ["Y", 0.038, 0.3856, 0.0765], ["Hf", 0.9588, 0.6502, 0.8097], ["O", 0.1236, 0.2093, 0.1997], ["Hf", 0.8184, 0.9051, 0.6738], ["O", 0.9806, 0.3046, 0.6927], ["O", 0.4152, 0.975, 0.7172], ["O", 0.5326, 0.7743, 0.6584], ["O", 0.3695, 0.2976, 0.7936], ["O", 0.463, 0.8026, 0.3951], ["Hf", 0.3027, 0.5557, 0.1752], ["O", 0.9482, 0.7523, 0.9441], ["Y", 0.5513, 0.1562, 0.3461], ["O", 0.0415, 0.3965, 0.4427]]}, "structure_after_r2scan": {"lattice_angstrom": [[11.154, 0.059, 0.253], [0.059, 11.526, 0.242], [0.253, 0.242, 11.033]], "sites_fractional": [["O", 0.9563, 0.5745, 0.0469], ["Y", 0.7164, 0.1498, 0.9836], ["O", 0.1885, 0.6865, 0.2548], ["O", 0.3779, 0.1888, 0.2425], ["Y", 0.3807, 0.1415, 0.6398], ["Y", 0.9285, 0.2456, 0.3668], ["O", 0.6983, 0.5321, 0.0545], ["Y", 0.6695, 0.4238, 0.4769], ["O", 0.6261, 0.9928, 0.9378], ["O", 0.9171, 0.7393, 0.6675], ["Hf", 0.7259, 0.3826, 0.1411], ["O", 0.2714, 0.816, 0.5611], ["O", 0.4361, 0.4625, 0.0917], ["O", 0.4613, 0.8024, 0.9243], ["O", 0.8864, 0.338, 0.2056], ["Hf", 0.0174, 0.9894, 0.4685], ["Hf", 0.5479, 0.815, 0.2434], ["Hf", 0.7277, 0.1702, 0.6407], ["O", 0.6733, 0.0006, 0.6701], ["Hf", 0.2258, 0.2148, 0.8916], ["O", 0.1308, 0.6556, 0.771], ["O", 0.2359, 0.4365, 0.6283], ["Y", 0.7998, 0.8725, 0.9863], ["Hf", 0.1264, 0.3116, 0.584], ["O", 0.8061, 0.1903, 0.8022], ["O", 0.6606, 0.7647, 0.0947], ["O", 0.7435, 0.586, 0.5367], ["O", 0.8841, 0.0778, 0.5951], ["O", 0.8296, 0.3283, 0.9847], ["Y", 0.2385, 0.5045, 0.8396], ["Y", 0.5381, 0.6295, 0.0079], ["O", 0.0702, 0.8264, 0.4378], ["Hf", 0.1033, 0.542, 0.3643], ["O", 0.5254, 0.5312, 0.8325], ["O", 0.7207, 0.7652, 0.3257], ["O", 0.847, 0.8945, 0.4738], ["O", 0.1891, 0.1748, 0.7156], ["O", 0.7157, 0.3671, 0.6895], ["O", 0.0352, 0.4503, 0.8624], ["Y", 0.0315, 0.0491, 0.1256], ["Y", 0.6579, 0.6267, 0.7039], ["Hf", 0.2215, 0.1711, 0.3344], ["Hf", 0.3779, 0.4213, 0.4927], ["O", 0.8329, 0.0318, 0.0985], ["O", 0.3392, 0.119, 0.9786], ["O", 0.7463, 0.2393, 0.4637], ["Y", 0.4328, 0.2799, 0.0669], ["O", 0.7147, 0.4789, 0.2889], ["Hf", 0.8011, 0.9266, 0.2867], ["Y", 0.3435, 0.928, 0.0195], ["O", 0.7195, 0.7967, 0.8056], ["O", 0.6327, 0.9814, 0.2761], ["O", 0.8779, 0.9721, 0.8299], ["O", 0.6195, 0.2399, 0.1578], ["O", 0.5098, 0.3353, 0.405], ["O", 0.1782, 0.0074, 0.3404], ["O", 0.4363, 0.0425, 0.4806], ["Y", 0.997, 0.1035, 0.759], ["Hf", 0.5349, 0.367, 0.7688], ["O", 0.8166, 0.5438, 0.8033], ["O", 0.2894, 0.2613, 0.4859], ["O", 0.5763, 0.2816, 0.922], ["Hf", 0.1055, 0.7577, 0.6189], ["O", 0.4039, 0.9125, 0.1953], ["O", 0.1523, 0.4627, 0.2044], ["O", 0.2239, 0.3539, 0.9868], ["O", 0.9525, 0.6101, 0.3047], ["Hf", 0.4353, 0.8758, 0.5605], ["Y", 0.07, 0.7296, 0.0985], ["O", 0.0445, 0.9316, 0.6472], ["O", 0.2385, 0.6145, 0.0104], ["O", 0.55, 0.219, 0.6564], ["O", 0.0833, 0.1619, 0.4796], ["O", 0.4442, 0.6789, 0.1833], ["Y", 0.8799, 0.6993, 0.4658], ["O", 0.07, 0.6183, 0.5223], ["Hf", 0.5643, 0.8986, 0.8055], ["O", 0.5072, 0.4755, 0.5979], ["Y", 0.2629, 0.8329, 0.3392], ["O", 0.927, 0.055, 0.3175], ["O", 0.3021, 0.5184, 0.3691], ["O", 0.0641, 0.1502, 0.9471], ["O", 0.158, 0.9055, 0.0838], ["O", 0.9045, 0.8268, 0.1729], ["Y", 0.794, 0.6366, 0.1872], ["Hf", 0.8592, 0.3714, 0.808], ["Y", 0.0343, 0.3915, 0.073], ["Hf", 0.9627, 0.6227, 0.8567], ["O", 0.1006, 0.2108, 0.2152], ["Hf", 0.8346, 0.9028, 0.6795], ["O", 0.9803, 0.2977, 0.6911], ["O", 0.4146, 0.9718, 0.7246], ["O", 0.5467, 0.7819, 0.6567], ["O", 0.3621, 0.3158, 0.7943], ["O", 0.456, 0.7971, 0.403], ["Hf", 0.3074, 0.5594, 0.1705], ["O", 0.9614, 0.7727, 0.9344], ["Y", 0.5434, 0.1555, 0.3382], ["O", 0.045, 0.3851, 0.4393]]}, "run_times": ["r²SCAN and HSE06 on the channel's crystal in our DFT code (8 atoms): 279 s on 16 vCPUs (AMD EPYC).", "melt, quench and vibrations of the glass with PET-MAD, 6 runs (99 atoms): 831 to 927 s each on 4 vCPUs (Intel Xeon).", "r²SCAN relaxation of the glass in our DFT code, 6 runs (99 atoms): 112 to 301 s each on 16 vCPUs (AMD EPYC, Intel Xeon).", "levels of the glass in our DFT code, once with HSE06 and twice with dielectric-dependent PBE0, 6 runs (99 atoms): 342 to 863 s each on 16 vCPUs (AMD EPYC, Intel Xeon).", "melt and quench of the insulator on the channel with PET-MAD, 10 runs (232 atoms): 540 to 1,072 s each on 16 vCPUs (AMD EPYC, Intel Xeon).", "r²SCAN relaxation of the stack in our DFT code, 10 runs (232 atoms): 358 to 1,232 s each on 16 vCPUs (AMD EPYC, Intel Xeon)."]}